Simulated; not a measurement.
{"formula": "MgZn2BeO4", "space_group": "I-42m", "property": "band gap", "method": {"name": "HSE06, without phonons or spin–orbit coupling, but for the values that name the coupling", "program": "dft", "known_error": "In our tests on 31 oxides and halides of Zn, Cd, Ga, In, Ge, Sn or Sb, HSE06's gap was nearly always narrower than the measured one, by 0.55 eV on average."}, "structure": {"cell": {"a": 4.387, "c": 8.591}, "sites": [["Mg", "2a", 0, 0, 0], ["Zn", "4d", 0, 0.5, 0.25], ["Be", "2b", 0, 0, 0.5], ["O", "8i", 0.2212, 0.2212, 0.3888]], "relaxed_in": "r²SCAN", "starting_structure": "a calculated one from the Alexandria database"}, "values": {"band_gap_eV": 3.99, "gap_type": "direct", "valence_top_at": "Γ", "conduction_bottom_at": "Γ", "least_direct_gap_eV": 3.99, "band_gap_with_spin_orbit_eV": 3.99}, "ground_state": {"method": "r²SCAN", "program": "dft", "energy_above_hull_meV_per_atom": 76, "band_gap_eV": 2.77, "magnetic_order": "none"}, "notes_on_the_results": {"notes": ["Spin–orbit coupling doesn't change the gap in r²SCAN on this structure, and so is taken not to change HSE06's."]}, "run_times": {"this_property": ["HSE06 single point with band energies (8 atoms, 147 k-points, bands at 1 k-point): 4.8 min on 16 vCPUs (AMD EPYC).", "r²SCAN+SOC single point with band energies (8 atoms, 128 k-points, with a search for the band edges): 10 s on 16 vCPUs (AMD EPYC).", "Together these used 79 vCPU-minutes.", "Of these, the runs added for a study of the band edges with spin–orbit coupling used 2.7 vCPU-minutes."]}}